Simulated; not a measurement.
{"formula": "C14H8O4", "space_group": "P2_1/c", "property": "band gap", "method": {"name": "HSE06, without phonons or spin–orbit coupling, but for the values that name the coupling", "program": "dft", "known_error": ""}, "notes": ["HSE06's band edges were sought on its k-mesh, at points where the ground state's bands lie at or near their edges, and where its own levels pointed to a narrower gap. So a place that symmetry doesn't fix is usually taken from those bands, and is only rough.", "Coordinates of k are in the reciprocal axes of the conventional cell."], "structure": {"cell": {"a": 6.067, "b": 5.144, "c": 15.297, "beta": 94.09}, "sites": [["C", "4e", 0.0009, 0.1376, 0.1396], ["C", "4e", 0.0015, 0.6828, 0.9281], ["C", "4e", 0.1663, 0.6439, 0.3024], ["C", "4e", 0.1704, 0.0051, 0.4389], ["C", "4e", 0.1748, 0.1917, 0.5104], ["C", "4e", 0.3343, 0.6745, 0.8117], ["C", "4e", 0.3389, 0.0077, 0.3797], ["H", "4e", 0.1326, -0.0048, 0.1461], ["H", "4e", 0.1642, 0.5058, 0.2487], ["H", "4e", 0.4633, 0.6693, 0.7662], ["H", "4e", 0.4812, 0.2049, 0.9366], ["O", "4e", 0.3238, 0.1434, 0.0197], ["O", "4e", 0.4951, 0.6784, 0.1139]], "relaxed_in": "r²SCAN+rVV10", "starting_structure": "a measured one from the Crystallography Open Database"}, "values": {"band_gap_eV": 2.43, "gap_type": "indirect", "valence_top_at": "near k = (0.37, 0.42, 0.25)", "conduction_bottom_at": "near k = (0, 0.44, 0)", "least_direct_gap_eV": 2.49, "least_direct_gap_at": "near k = (0, 0.4, 0)", "band_gap_with_spin_orbit_eV": 2.43}, "ground_state": {"method": "r²SCAN+rVV10", "program": "dft", "energy_above_hull_meV_per_atom": 218, "band_gap_eV": 1.74, "magnetic_order": "none"}, "notes_on_the_results": {"notes": ["Spin–orbit coupling doesn't change the gap in r²SCAN on this structure, and so is taken not to change HSE06's.", "The remaining notes are on the crystal's structure and ground state.", "Its volume ends 5% smaller than in the measured structure from which it began. The calculation leaves out thermal and zero-point expansion."]}, "run_times": {"this_property": ["HSE06 single point with band energies (52 atoms, 30 k-points, bands at 8 k-points): 35 s on 32 vCPUs (AMD EPYC).", "r²SCAN single point, 2 runs (52 atoms): 8 s (24 k-points) and 11 s (80 k-points) on 16 vCPUs (AMD EPYC).", "r²SCAN single point with band energies, 3 runs (52 atoms, 24 k-points): from 7 s (bands at 18 k-points) to 14 s (bands at 56 k-points) on 16 vCPUs (AMD EPYC), summing to 31 s.", "r²SCAN+SOC single point with band energies (52 atoms, 24 k-points, with a search for the band edges over many further k-points): 17 s on 16 vCPUs (AMD EPYC).", "Together these used 37 vCPU-minutes.", "Of these, the runs added for a study of the band edges with spin–orbit coupling (methods run: r²SCAN, r²SCAN+SOC) used 18 vCPU-minutes.", "A calculation may also rest on runs that weren't added for it."]}}